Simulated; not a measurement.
{"material": "amorphous SiO₂/largely crystalline HfO₂ with an oxide layer of 50% Pb and 50% Ti", "family": "dipole layers between amorphous silica and largely crystalline hafnia", "design": {"dopant": "Ti", "codopant": "Pb", "share": 50}, "added_cations_1e14_per_cm2": {"Pb": 3.63, "Ti": 3.63}, "method": "Learned potentials made this structure. NEP89 quenched the two films, and PET-MAD relaxed them, and then, with every mass set to 25 u, melted the middle of the stack at 5000 K, held it at 3200 K for 4.5 ps, cooled it to 1400 K in 9 ps and then to 100 K, and relaxed it. r²SCAN at 500 eV (PAW, Γ point, dipole correction) then relaxed it for up to 12 steps, towards 0.12 eV/Å. Atoms tagged 0 stayed where the potentials put them, and those tagged 2 moved as one body. The undoped stacks' and crystalline oxides' values were calculated beforehand in the DFT code, with the same PAW files. A threshold shift is the vacuum step of a blank, which is the same stack with a layer of HfO₂, less this stack's.", "check_against_measurements": "This method missed its check: for six elements, differences between mean shifts were 0.32 V off, where 0.25 was allowed and predicting no change gives 0.44. That supports a large change's direction, and not its size. The other quantities are unchecked. No measured shift was compared for Pb. Measured with Ti alone, in other stacks: about +0.25 V for 1 nm of its oxide (Maeng et al., Applied Physics Letters 96, 082905, 2010).", "limits": "There is no silicon channel, gate metal or fixed charge, and the layer was put at the interface by hand. The potentials have no explicit long-range electrostatics. PET-MAD's energies favour large dipoles more than r²SCAN's do, so it probably exaggerates differences between layers. The slab's free faces can set its gap. The melt's height is fixed by an assumed volume for each oxide, which the added thickness mostly repeats.", "note": "This is one small glass. Its step scatters from glass to glass by 0.6 to 1.2 V, depending on the layer, so only the mean of many is a prediction. A state's shares are as the DFT code divides it among the atoms, and another division would give other shares.", "zero_of_the_shifts": "The blank only adds HfO₂ to HfO₂, which should shift nothing, yet its vacuum step lies 0.26 ± 0.05 V from that of the stack with no layer, for an unknown cause. So the zero of these shifts is unsure by about that much, and those from the blank were mostly more negative than the measured ones.", "threshold_shift_of_all_cells_V": {"mean": -0.456, "standard_error": 0.061, "cells": 127, "mean_from_the_stack_with_no_layer": -0.196}, "r2SCAN": {"vacuum_step_hafnia_less_silica_eV": -1.12, "slab_gap_eV": 3.158, "highest_filled_state_shares": {"Si": 0.01, "O": 0.69, "Hf": 0.04, "Pb": 0.25, "Ti": 0.01}, "lowest_empty_state_shares": {"Si": 0.0, "O": 0.2, "Hf": 0.03, "Pb": 0.0, "Ti": 0.77}, "threshold_shift_V": -0.408, "largest_force_left_eV_per_angstrom": 0.117, "dopants": {"Pb": {"effective_coordination_number": 3.69, "oxygen_bond_angstrom": 2.389, "share_of_its_oxygens_on_Si": 0.38, "share_of_its_oxygens_on_Hf": 0.81}, "Ti": {"effective_coordination_number": 5.09, "oxygen_bond_angstrom": 1.92, "share_of_its_oxygens_on_Si": 0.0, "share_of_its_oxygens_on_Hf": 1.0}}, "Si_O_Si_bridges": 42, "oxygens_on_one_Si": 12, "O_O_bonds": 0}, "structure_from_the_learned_potentials": {"cell_angstrom": [10.5, 10.5, 29.0], "elements": "Si O O O O O O O O O Si O Si O O Si Si Si O O O O Si O O O O O Si O O Si O O O Si Si O O O O O O O O Si O Si O O Si Si Si O Si Si Si Si O O Si O O Si O O O Si O O Si O O O Hf Hf Hf O O Hf Hf O O O O Hf O O O Hf O O Hf O O O Hf O O Hf Hf Hf O Hf O O O O Hf O Hf O O O Hf Hf O O O O Hf O Hf O Hf O O O O Hf O O O O O O O Hf O O O O Hf Hf Pb O Pb Ti Ti O O O Pb O O O Ti O O O Ti O Pb O", "tags": "10111111100010110000100100100100111111000100100010111111100011001100011121121111111122221112121212122121122122222111212221212212122211211121122211111111111111111111", "positions_angstrom": [[6.422, 3.94, 11.572], [1.604, 3.578, 8.512], [9.125, 1.604, 9.407], [10.083, 3.812, 10.345], [7.26, 5.04, 12.42], [8.084, 9.762, 9.822], [7.812, 0.007, 12.353], [5.632, 4.754, 10.38], [5.593, 10.001, 10.625], [5.848, 6.997, 8.875], [1.526, 3.075, 6.979], [8.261, 9.441, 5.248], [9.099, 2.564, 10.685], [1.726, 1.472, 6.914], [10.395, 9.676, 12.288], [3.747, 7.093, 13.968], [8.939, 3.014, 5.894], [4.393, 4.19, 6.921], [9.164, 0.213, 7.371], [5.529, 4.785, 5.863], [3.779, 1.206, 10.1], [5.599, 0.946, 6.077], [9.341, 0.075, 5.754], [9.571, 0.512, 14.365], [7.541, 5.536, 7.432], [2.897, 3.779, 6.316], [6.978, 2.419, 14.638], [0.413, 10.182, 5.492], [8.28, 0.438, 8.692], [3.331, 6.001, 12.799], [4.138, 5.215, 8.154], [7.196, 8.347, 5.88], [1.621, 5.354, 10.657], [6.958, 8.169, 11.724], [0.393, 8.574, 9.934], [9.4, 0.38, 12.754], [1.54, 9.559, 9.341], [2.717, 6.795, 15.217], [1.435, 9.415, 7.732], [3.192, 10.084, 5.844], [8.231, 4.339, 5.191], [1.268, 0.549, 9.949], [5.116, 2.912, 7.617], [6.744, 0.899, 8.406], [8.333, 6.604, 9.634], [7.1, 5.345, 5.873], [7.702, 2.66, 6.918], [7.386, 6.855, 8.376], [3.044, 9.217, 9.89], [7.171, 6.848, 5.193], [1.194, 3.907, 10.068], [4.85, 5.854, 9.456], [2.368, 1.304, 10.916], [7.56, 3.011, 10.872], [4.312, 10.233, 9.669], [0.318, 8.301, 11.533], [7.086, 9.648, 11.12], [1.708, 10.411, 6.475], [7.702, 8.119, 7.41], [9.097, 1.572, 5.102], [5.448, 2.567, 14.09], [5.457, 3.06, 12.512], [4.488, 10.1, 8.072], [6.295, 1.896, 7.215], [1.776, 7.714, 11.865], [2.466, 0.64, 12.375], [5.653, 8.899, 5.898], [4.717, 10.113, 6.463], [10.487, 3.394, 6.405], [1.958, 2.854, 11.019], [2.61, 6.402, 11.404], [3.787, 6.655, 10.34], [4.685, 5.945, 23.897], [1.121, 5.903, 20.18], [6.26, 7.456, 16.012], [6.124, 9.448, 22.371], [0.472, 0.624, 16.138], [9.846, 9.421, 16.682], [1.614, 7.287, 17.922], [5.332, 9.752, 18.274], [2.4, 7.587, 19.817], [1.101, 2.424, 20.208], [6.319, 2.441, 20.288], [4.846, 1.024, 14.183], [2.243, 5.947, 23.846], [0.873, 2.447, 22.365], [9.936, 9.447, 23.897], [5.009, 0.698, 22.079], [1.107, 1.055, 18.083], [8.039, 6.605, 11.547], [6.443, 1.002, 18.141], [10.258, 7.697, 22.083], [3.104, 0.076, 14.14], [5.01, 7.696, 22.084], [4.587, 3.551, 15.007], [10.259, 4.198, 22.081], [3.032, 8.111, 16.693], [2.243, 2.447, 23.839], [3.6, 8.794, 18.73], [8.789, 4.196, 23.474], [6.126, 2.447, 22.376], [7.632, 4.05, 19.745], [9.936, 5.946, 23.897], [7.6, 0.7, 19.835], [6.427, 3.689, 18.165], [5.009, 4.196, 22.083], [2.285, 0.695, 21.884], [3.694, 5.958, 19.706], [0.874, 5.948, 22.371], [2.243, 9.451, 23.844], [3.537, 4.194, 23.471], [7.494, 2.45, 23.853], [7.537, 4.192, 21.89], [4.843, 9.128, 16.324], [2.59, 4.239, 19.76], [0.089, 5.87, 18.116], [7.537, 0.702, 21.89], [2.011, 9.657, 15.793], [7.536, 7.697, 21.889], [4.684, 9.446, 23.895], [3.537, 0.695, 23.469], [6.339, 5.613, 19.967], [6.123, 5.946, 22.373], [3.957, 0.846, 18.364], [3.538, 7.695, 23.472], [7.494, 9.45, 23.844], [6.146, 9.728, 20.159], [2.287, 4.198, 21.885], [1.485, 9.464, 20.23], [8.788, 7.696, 23.473], [9.937, 2.445, 23.894], [10.258, 0.696, 22.079], [9.063, 10.013, 19.347], [9.205, 4.393, 18.52], [4.684, 2.444, 23.898], [8.913, 2.288, 19.72], [6.82, 5.888, 17.114], [2.311, 0.779, 19.698], [7.494, 5.948, 23.846], [1.233, 4.048, 18.211], [4.533, 6.731, 17.286], [2.286, 7.696, 21.889], [0.874, 9.447, 22.369], [8.79, 0.696, 23.474], [8.118, 4.253, 16.121], [10.087, 5.83, 16.23], [10.088, 7.684, 14.936], [5.012, 2.399, 18.794], [10.38, 2.637, 18.55], [9.805, 7.173, 12.097], [9.687, 1.778, 11.987], [9.767, 2.172, 16.879], [2.565, 3.862, 15.617], [5.257, 6.81, 14.43], [9.326, 7.225, 18.78], [7.052, 8.752, 17.621], [8.855, 8.778, 18.093], [4.024, 3.945, 18.149], [1.906, 1.589, 15.085], [3.6, 8.692, 13.662], [5.328, 5.451, 18.335], [3.667, 2.485, 20.134], [7.281, 0.3, 15.21], [7.907, 7.762, 15.005]]}, "structure_after_r2SCAN": {"cell_angstrom": [10.5, 10.5, 29.0], "elements": "Si O O O O O O O O O Si O Si O O Si Si Si O O O O Si O O O O O Si O O Si O O O Si Si O O O O O O O O Si O Si O O Si Si Si O Si Si Si Si O O Si O O Si O O O Si O O Si O O O Hf Hf Hf O O Hf Hf O O O O Hf O O O Hf O O Hf O O O Hf O O Hf Hf Hf O Hf O O O O Hf O Hf O O O Hf Hf O O O O Hf O Hf O Hf O O O O Hf O O O O O O O Hf O O O O Hf Hf Pb O Pb Ti Ti O O O Pb O O O Ti O O O Ti O Pb O", "tags": "10111111100010110000100100100100111111000100100010111111100011001100011121121111111122221112121212122121122122222111212221212212122211211121122211111111111111111111", "positions_angstrom": [[6.376, 3.919, 11.479], [1.604, 3.578, 8.512], [9.138, 1.596, 9.382], [10.019, 3.833, 10.284], [7.252, 4.929, 12.382], [8.041, 9.765, 9.815], [7.752, 0.054, 12.3], [5.532, 4.793, 10.39], [5.53, 10.184, 10.62], [5.848, 6.997, 8.875], [1.526, 3.075, 6.979], [8.261, 9.441, 5.248], [9.038, 2.593, 10.621], [1.726, 1.472, 6.914], [10.321, 9.686, 12.154], [3.76, 6.906, 13.707], [8.939, 3.014, 5.894], [4.393, 4.19, 6.921], [9.164, 0.213, 7.371], [5.529, 4.785, 5.863], [3.697, 1.327, 9.96], [5.599, 0.946, 6.077], [9.341, 0.075, 5.754], [9.536, 0.476, 14.253], [7.541, 5.536, 7.432], [2.897, 3.779, 6.316], [6.801, 2.426, 14.58], [0.413, 10.182, 5.492], [8.28, 0.438, 8.692], [3.207, 5.857, 12.575], [4.138, 5.215, 8.154], [7.196, 8.347, 5.88], [1.52, 5.414, 10.489], [6.75, 8.256, 11.698], [0.348, 8.604, 9.83], [9.353, 0.394, 12.653], [1.506, 9.615, 9.321], [2.784, 6.59, 14.986], [1.435, 9.415, 7.732], [3.192, 10.084, 5.844], [8.231, 4.339, 5.191], [1.194, 0.617, 9.87], [5.116, 2.912, 7.617], [6.744, 0.899, 8.406], [8.162, 6.646, 9.781], [7.1, 5.345, 5.873], [7.702, 2.66, 6.918], [7.386, 6.855, 8.376], [3.001, 9.322, 9.913], [7.171, 6.848, 5.193], [1.12, 3.929, 10.024], [4.822, 5.899, 9.431], [2.31, 1.367, 10.816], [7.48, 2.988, 10.73], [4.261, 10.335, 9.642], [0.238, 8.3, 11.406], [6.995, 9.702, 11.075], [1.708, 10.411, 6.475], [7.702, 8.119, 7.41], [9.097, 1.572, 5.102], [5.306, 2.52, 13.931], [5.397, 2.998, 12.37], [4.488, 10.1, 8.072], [6.295, 1.896, 7.215], [1.702, 7.727, 11.769], [2.478, 0.598, 12.214], [5.653, 8.899, 5.898], [4.717, 10.113, 6.463], [10.487, 3.394, 6.405], [1.869, 2.904, 11.036], [2.516, 6.433, 11.231], [3.713, 6.747, 10.218], [4.89, 5.734, 23.508], [1.34, 5.684, 19.794], [6.448, 7.2, 15.534], [6.329, 9.237, 21.982], [0.507, 0.388, 15.886], [9.975, 9.109, 16.314], [1.792, 7.132, 17.586], [5.556, 9.502, 17.888], [2.613, 7.384, 19.452], [1.323, 2.249, 19.827], [6.511, 2.22, 19.893], [4.848, 0.92, 13.994], [2.449, 5.736, 23.457], [1.079, 2.236, 21.977], [10.141, 9.236, 23.508], [5.214, 0.487, 21.691], [1.241, 0.828, 17.773], [7.875, 6.698, 11.794], [6.668, 0.751, 17.726], [10.463, 7.486, 21.694], [3.143, -0.091, 13.915], [5.216, 7.485, 21.695], [4.304, 3.425, 14.771], [10.465, 3.987, 21.692], [3.209, 7.961, 16.374], [2.449, 2.236, 23.45], [3.806, 8.611, 18.384], [8.995, 3.984, 23.086], [6.332, 2.236, 21.987], [7.839, 3.838, 19.366], [10.141, 5.735, 23.508], [7.806, 0.495, 19.452], [6.68, 3.457, 17.766], [5.215, 3.985, 21.694], [2.49, 0.484, 21.495], [3.903, 5.771, 19.316], [1.08, 5.737, 21.982], [2.449, 9.24, 23.455], [3.742, 3.984, 23.083], [7.7, 2.239, 23.464], [7.743, 3.981, 21.501], [5.02, 8.964, 15.929], [2.813, 4.041, 19.365], [0.311, 5.678, 17.768], [7.742, 0.491, 21.502], [2.111, 9.471, 15.539], [7.742, 7.486, 21.5], [4.89, 9.235, 23.506], [3.743, 0.484, 23.08], [6.557, 5.418, 19.525], [6.329, 5.735, 21.984], [4.173, 0.614, 17.992], [3.744, 7.484, 23.084], [7.699, 9.239, 23.455], [6.383, 9.489, 19.755], [2.492, 3.987, 21.496], [1.68, 9.259, 19.852], [8.994, 7.485, 23.084], [10.143, 2.234, 23.506], [10.463, 0.485, 21.69], [9.244, 9.806, 18.938], [9.459, 4.208, 18.241], [4.89, 2.233, 23.509], [9.108, 2.082, 19.372], [6.992, 5.613, 16.584], [2.515, 0.556, 19.311], [7.7, 5.737, 23.457], [1.477, 3.86, 17.777], [4.796, 6.611, 16.923], [2.492, 7.485, 21.5], [1.08, 9.236, 21.98], [8.995, 0.485, 23.085], [8.334, 3.977, 15.706], [10.306, 5.643, 15.885], [10.274, 7.433, 14.57], [5.211, 2.188, 18.406], [10.586, 2.471, 18.236], [9.761, 7.153, 11.939], [9.613, 1.832, 11.952], [9.91, 1.996, 16.599], [2.193, 3.695, 14.898], [5.286, 6.581, 14.061], [9.496, 6.978, 18.452], [7.248, 8.466, 17.121], [9.008, 8.516, 17.746], [4.279, 3.766, 17.828], [1.893, 1.37, 14.801], [3.639, 8.513, 13.442], [5.543, 5.247, 17.921], [3.872, 2.269, 19.739], [7.12, 0.26, 14.974], [7.99, 7.226, 14.22]]}, "run_times": ["melt and quench of 2 cells with the learned potential PET-MAD, 64 runs (164 atoms): 3,334 to 6,077 s each on 4 vCPUs (AMD EPYC).", "r²SCAN relaxation, 127 runs (164 atoms): 115 to 1,108 s each on 16 vCPUs (AMD EPYC, Intel Xeon).", "HSE06 single point, 4 runs (164 atoms): 477 to 693 s each on 16 vCPUs (AMD EPYC)."]}